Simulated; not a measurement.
{"formula": "LaNi2Rh", "space_group": "R-3m", "property": "orbital make-up of the electronic states", "method": {"name": "r²SCAN, with Löwdin's projections of the states", "program": "our DFT code", "known_error": "In our tests on 61 crystals, our DFT code and VASP agreed within 0.05 eV on a centre and 1 point on a share nine times in ten, but another choice of orbitals often changes a share by 10 to 60% of itself, and typically moves a centre by 0.1 eV, or by 0.3 for an early metal's d and 0.7 for a metal's p."}, "notes": ["Our DFT code projects the states on free atoms' orbitals, made orthogonal by Löwdin's method, and our own script averages over energy, so counts and shares are approximate.", "A shell's centre is the mean energy of the middle 80% of its filled states, over all its element's atoms, and its marks are the means around their 10% and 90% points. Its count includes its share of the bonds, so a formally empty shell has one too.", "Energies are from the Fermi level, and states are counted down to −12 eV, or −17 for La 5d. A shell may have gaps between its marks, so its centre is a mean and needn't be a level. Weight in a distant band can pull a mark far out, and the centre too.", "Densities of states are of both spins, and are converged to about 5%, except beside narrow peaks and in dips. Those at the Fermi level are averaged over about 0.1 eV, so beside a steep edge they take in its tail.", "The rest of the states lies in shells that aren't named, such as most elements' outer s, or in no orbital, as between the atoms. Most metals' empty p shells aren't projected on, so their neighbours' counts and shares take in part of that weight.", "The d shell of La is wide enough to take in part of the neighbours' states, so its weight in the filled states and at the Fermi level can be too high.", "The f shell of La is empty in the free atom, so its count is mixed in from other states, and its weight in the filled states and at the Fermi level depends much on the projection.", "The remaining notes are on the crystal's structure and ground state.", "r²SCAN can give a metal moments that are too large, or that the real one lacks, and can choose the wrong order."], "caution": "The crystal's structure or ground state is in some doubt; see the notes after the results.", "values": {"filled_shells": {"La 5d": {"electrons_per_atom": 2.4, "centre_eV": -2.81, "lower_mark_eV": -4.8, "upper_mark_eV": -0.9}, "La 4f": {"electrons_per_atom": 0.3, "centre_eV": -1.87, "lower_mark_eV": -3.6, "upper_mark_eV": -0.5}, "Ni 3d": {"electrons_per_atom": 8.8, "centre_eV": -1.83, "lower_mark_eV": -3.3, "upper_mark_eV": -0.7}, "Rh 4d": {"electrons_per_atom": 8.3, "centre_eV": -2.59, "lower_mark_eV": -4.3, "upper_mark_eV": -0.7}}, "states_at_the_fermi_level_per_eV_per_atom": 0.7, "mean_states_per_eV_per_atom_in_ranges_from_the_fermi_level": {"−1.5 to 0 eV": 1.73, "−0.3 to 0 eV": 0.73, "0 to 0.3 eV": 0.74, "0 to 1.5 eV": 0.66}, "shares_at_the_fermi_level_percent": {"Ni 3d": 44, "Rh 4d": 28, "La 5d": 12, "La 4f": 2, "the rest": 15}, "states_at_the_fermi_level_per_eV_per_atom_of_its_element": {"La 5d": 0.33, "La 4f": 0.047, "Ni 3d": 0.61, "Rh 4d": 0.78}}, "structure": {"cell": {"a": 5.063, "c": 26.13}, "sites": [["La", "3a", 0, 0, 0], ["La", "6c", 0, 0, 0.1379], ["Ni", "18h", 0.1668, 0.8332, 0.2523], ["Rh", "3b", 0, 0, 0.5], ["Rh", "6c", 0, 0, 0.3315]], "relaxed_in": "r²SCAN", "starting_structure": "a calculated one from the Open Quantum Materials Database"}, "ground_state": {"method": "r²SCAN", "program": "our DFT code", "energy_above_hull_meV_per_atom": 81, "magnetic_order": "ferromagnetic", "kind_of_order_is_decided_in_this_method": false}, "notes_on_the_results": {"notes": ["Within 1.5 eV of the Fermi level the density of states, per eV and atom and averaged over about 0.1 eV, is highest (2.63) at −1.15 eV. Within 1.5 eV of the Fermi level it is lowest (0.41) at +0.70 eV.", "The remaining notes are on the crystal's structure and ground state.", "The magnetic order is undecided, since the lowest states are too close to rank with confidence.", "The ground state leaves out spin–orbit coupling, which is strong on Rh, and can change or remove the moments, and with them the order and any gap."]}, "run_times": {"this_property": ["Our DFT code, r²SCAN single point with density of states (12 atoms, 8×8×8 k-mesh, 15×15×15 k-mesh for the density of states, spin-polarised): 92 s on 16 vCPUs (AMD EPYC)."]}}